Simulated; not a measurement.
{"formula": "ZrFe4Pd", "space_group": "F-43m", "property": "magnetocrystalline anisotropy and orbital moments", "method": {"name": "r²SCAN with spin–orbit coupling, by second variation with a local stand-in for r²SCAN's exchange–correlation kernel in the spins' response", "program": "dft", "known_error": "We haven't tested its orbital moments against measurements."}, "notes": ["Orbital moments are means over a site's atoms, within atomic spheres, in second variation, and positive where parallel to the atom's spin.", "The finest k-mesh has 432 points, with 58 empty bands and a smearing of 0.1 eV.", "The remaining notes are on the crystal's structure and ground state.", "r²SCAN puts the magnetic metals Cr, Fe and Co too low in energy beside many of their compounds, so one that has been made can seem unstable, most of all where that element is among its competing phases.", "r²SCAN can give a metal moments that are too large, or that the real one lacks, and can choose the wrong order."], "values": {"anisotropy_constant_MJ_per_m3": null, "spin_magnetisation_T": 1.36, "orbital_moments_μB": {"spins along a": {"Zr": -0.016, "Fe": 0.041, "Pd": 0.047}}}, "structure": {"cell": {"a": 6.932}, "sites": [["Zr", "4a", 0, 0, 0], ["Fe", "16e", 0.625, 0.625, 0.625], ["Pd", "4c", 0.25, 0.25, 0.25]], "relaxed_in": "r²SCAN", "starting_structure": "a calculated one from the Alexandria database"}, "ground_state": {"method": "r²SCAN", "program": "dft", "energy_above_hull_meV_per_atom": 102, "magnetic_order": "ferrimagnetic"}, "notes_on_the_results": {"notes": ["Spin–orbit coupling is added to the collinear state by second variation. In r²SCAN the spin moments within atomic spheres are Zr −0.54, Fe 2.69, Pd 0.30 μB.", "The crystal and its order are cubic, so to second order in the coupling no direction is favoured. The fourth-order constant that is left isn't calculated. In a metal it is usually some hundredths of a MJ/m³, but can be much more where an atom has a large orbital moment."]}, "run_times": {"this_property": ["r²SCAN single point with force-theorem magnetic anisotropy (6 atoms, 432 k-points, spin-polarised): 35 s on 4 vCPUs (Intel Xeon)."]}}